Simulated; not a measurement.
{"formula": "C10H5ClF2N2OS", "space_group": "P-1", "property": "relaxed structure and formation energy", "method": {"name": "r²SCAN+rVV10", "program": "dft", "known_error": "On molecular and organic crystals with hydrogen in our tests, none with a Hubbard U, it put 14 formation energies 0.1 eV per atom below their measured enthalpies, and made volumes 5% too small, on average. Its competing phases and elements may have used any of our builds. Put on one zero, their energies agreed within 0.13 meV per atom in nine of ten, but about one magnetic run in fifty ended in another state."}, "notes": ["The hull is built from a list of measured and predicted phases of these elements, in the same method. Most of those were relaxed by a learned potential and then loosely by DFT, which in a few left the potential's cell as it was.", "The formation energy leaves out zero-point energy, which matters with so much hydrogen, and in our tests those of compounds rich in N–H bonds lay 0.06 to 0.19 eV per atom below their measured enthalpies.", "The cohesive energy is relative to free atoms, and not to free molecules.", "An organic compound can lie far above the hull and still keep, since its bonds change only over high barriers.", "The groups are judged by their atoms' distances, and leave out bonds to metals.", "A label such as C1 counts that element's sites, in the structure's order.", "Our list of phases has no other structure of this formula, so none was compared.", "In a crystal of molecules, the gap in r²SCAN+rVV10 was typically 35 to 45% narrower than by G₀W₀ in our tests."], "structure": {"cell": {"a": 6.862, "b": 6.93, "c": 11.973, "alpha": 101.16, "beta": 98.58, "gamma": 111.6}, "sites": [["C", "2i", 0.0265, 0.2063, 0.3471], ["C", "2i", 0.0986, 0.2384, 0.9777], ["C", "2i", 0.1006, 0.3714, 0.0807], ["C", "2i", 0.1477, 0.8487, 0.6056], ["C", "2i", 0.1942, 0.3496, 0.5346], ["C", "2i", 0.2719, 0.1878, 0.9629], ["C", "2i", 0.2829, 0.4542, 0.1724], ["C", "2i", 0.3381, 0.4925, 0.7422], ["C", "2i", 0.4504, 0.2738, 0.0563], ["C", "2i", 0.4622, 0.407, 0.163], ["H", "2i", 0.0359, 0.5902, 0.9098], ["H", "2i", 0.0222, 0.1689, 0.2548], ["H", "2i", 0.2702, 0.0842, 0.8824], ["H", "2i", 0.2861, 0.5603, 0.2527], ["H", "2i", 0.5155, 0.5319, 0.6133], ["O", "2i", 0.1562, 0.4346, 0.7603], ["N", "2i", 0.2209, 0.3198, 0.4272], ["N", "2i", 0.3656, 0.4579, 0.6302], ["S", "2i", 0.0716, 0.7578, 0.4536], ["Cl", "2i", 0.4143, 0.9841, 0.6786], ["F", "2i", 0.0786, 0.8483, 0.1109], ["F", "2i", 0.3839, 0.7791, 0.9572]], "relaxed_in": "r²SCAN+rVV10", "before_relaxation": {"source": "a measured one from the Crystallography Open Database", "space_group": "P-1", "cell": {"a": 6.929, "b": 7.33, "c": 12.179, "alpha": 101.67, "beta": 98.28, "gamma": 111.8}, "sites": [["C", "2i", 0.0284, 0.2099, 0.3514], ["C", "2i", 0.1042, 0.2421, 0.9832], ["C", "2i", 0.1055, 0.3732, 0.0818], ["C", "2i", 0.1413, 0.8449, 0.6031], ["C", "2i", 0.194, 0.3522, 0.535], ["C", "2i", 0.274, 0.1917, 0.9718], ["C", "2i", 0.2847, 0.4568, 0.172], ["C", "2i", 0.3392, 0.49, 0.7407], ["C", "2i", 0.4483, 0.2767, 0.0635], ["C", "2i", 0.4613, 0.4104, 0.1664], ["H", "2i", 0.0116, 0.5954, 0.9126], ["H", "2i", 0.0166, 0.1733, 0.2722], ["H", "2i", 0.2704, 0.1032, 0.9042], ["H", "2i", 0.288, 0.547, 0.2388], ["H", "2i", 0.4916, 0.5106, 0.6191], ["O", "2i", 0.1609, 0.4314, 0.7591], ["N", "2i", 0.2224, 0.3246, 0.4302], ["N", "2i", 0.3646, 0.4602, 0.6298], ["S", "2i", 0.068, 0.7564, 0.4539], ["Cl", "2i", 0.4061, 0.9825, 0.6748], ["F", "2i", 0.0714, 0.8434, 0.1053], ["F", "2i", 0.389, 0.7783, 0.9458]]}}, "values": {"formation_energy_eV_per_atom": -0.269, "energy_above_hull_meV_per_atom": 291, "cohesive_energy_eV_per_atom": 5.15, "band_gap_eV": 2.89, "gap_is_direct": true, "least_direct_gap_eV": 2.89, "density_g_per_cm3": 1.81, "volume_Å3_per_atom": 11.45, "magnetic_order": "none", "covalent_groups_of_non_metals_per_formula_unit": {"C10H5ClF2N2OS": 1}, "dimensions_of_bonding": 0, "is_polar": false, "nearest_neighbours_Å": {"H–N": 1.04, "C–H": 1.08, "C–O": 1.23, "C–N": 1.31, "C–F": 1.34, "C–C": 1.36, "C–Cl": 1.71, "C–S": 1.74}, "neighbours": {"C1": "1 H at 1.08 Å, 1 C at 1.36 Å and 1 N at 1.37 Å (C–C–N 115°)", "C2 and C9": "1 F at 1.34 Å and 2 C at 1.38 to 1.40 Å", "C3, C6 and C7": "1 H at 1.08 Å and 2 C at 1.38 to 1.40 Å (C–C–C 117 to 122°)", "C4": "1 C at 1.36 Å, 1 Cl at 1.71 Å and 1 S at 1.74 Å", "C5": "2 N at 1.31 and 1.37 Å (122° apart) and 1 S at 1.74 Å", "C8": "1 O at 1.23 Å, 1 N at 1.37 Å and 1 C at 1.48 Å", "C10": "3 C (2 at 1.40 and 1 at 1.48 Å)", "H1, H2, H3 and H4": "1 C at 1.08 Å", "H5": "1 N at 1.04 Å, facing 1 N at 1.91 Å (N–H···N 175°)", "O": "1 C at 1.23 Å", "N1": "2 C at 1.31 and 1.37 Å (111° apart)", "N2": "1 H at 1.04 Å and 2 C at 1.37 Å (C–N–C 122°)", "S": "2 C at 1.74 Å (88° apart)", "Cl": "1 C at 1.71 Å", "F1 and F2": "1 C at 1.34 Å"}, "lowest_mixture_of_other_formulas": [{"formula": "C", "share_of_atoms": 0.416}, {"formula": "NH4Cl", "space_group": "P-43m", "share_of_atoms": 0.273, "formation_energy_eV_per_atom": -0.706, "structure_is_from": "the Materials Project"}, {"formula": "CF4", "space_group": "C2/c", "share_of_atoms": 0.081, "formation_energy_eV_per_atom": -2.036, "structure_is_from": "the Materials Project"}, {"formula": "NH4(HF)3F", "space_group": "R3c", "share_of_atoms": 0.078, "formation_energy_eV_per_atom": -1.365, "structure_is_from": "the Materials Project"}, {"formula": "CO2", "space_group": "Pa-3", "share_of_atoms": 0.068, "formation_energy_eV_per_atom": -1.384, "structure_is_from": "the Materials Project"}, {"formula": "S", "share_of_atoms": 0.045}, {"formula": "N2", "space_group": "P4_2/mnm", "share_of_atoms": 0.039, "formation_energy_eV_per_atom": -0.047, "structure_is_from": "the Materials Project"}], "energy_above_that_mixture_meV_per_atom": 291}, "measured": ["Measured at an unlisted temperature: a = 6.929 Å, b = 7.330 Å, c = 12.179 Å, α = 101.67°, β = 98.28° and γ = 111.80° (Liu et al., Acta Crystallographica E, 2012; COD 2235210). The relaxed volume is 7.7% smaller. In the measured cell, the relaxed fractional coordinates put every atom but H within 0.15 Å of its measured place, and every H within 0.28 Å. A measured place of H is often rough, above all where it was found with X-rays, which hardly see H and put it too near the atom that it is bonded to.", "Measured: volume 12.41 Å³/atom (296 K, diffraction)."], "notes_on_the_results": {"notes": ["DFT reaches this structure both by itself and after a learned potential has taken the relaxation's first steps. No distortion of lower symmetry was looked for, except any that an order of spins or orbitals brings, so the crystal may be unstable against one.", "Its volume ends 8% smaller than in the measured structure from which it began. The calculation leaves out thermal and zero-point expansion.", "The strongest bonds, judged by their lengths, form separate C₁₀H₅ON₂SClF₂ groups, and the shortest contact between those is H–N at 1.91 Å. Between atoms other than H it is F–F at 2.77 Å.", "The formation energy is relative to graphite, H₂ molecules, O₂ molecules, N₂ molecules, orthorhombic S₈, Cl₂ molecules and F₂ molecules.", "No moments survive from a start with parallel spins.", "The band gap is direct, at the zone-boundary point k = (0.5, 0, 0). The valence bands are as high at the zone-boundary point k = (0.5, 0, −0.5), to within 0.01 eV. Here k is in the reciprocal axes of the conventional cell."]}, "run_times": {"relaxation_and_ground_state": ["The learned potential PET-MAD, first guess at the structure, which DFT may not use (44 atoms): 30 s on 4 vCPUs (AMD EPYC).", "r²SCAN+rVV10 single point, 2 runs (44 atoms, 18 k-points, spin-polarised): 10 to 14 s each on 16 vCPUs (AMD EPYC).", "r²SCAN+rVV10 relaxation, 5 runs (44 atoms): from 11 s (24 k-points, 2 steps) to 31 s (18 k-points, 14 steps) on 16 vCPUs (AMD EPYC), summing to 1.7 min.", "r²SCAN+rVV10 single point with band energies, 2 runs (44 atoms, 24 k-points): 12 s (bands at 15 k-points) and 15 s (bands at 70 k-points) on 16 vCPUs (AMD EPYC).", "Together these used 42 vCPU-minutes."]}}